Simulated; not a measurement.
{"formula": "LaAlO3", "space_group": "R-3c", "property": "point defect", "of": {"defect": "La vacancy"}, "method": {"name": "HSE06 supercell at one k-point, with the atoms relaxed from where r²SCAN left them after a search in PBEsol, and corrected for its size", "program": "VASP 6.6.1, with our DFT code for the band gap and the permittivities, and pydefect 0.10.1 for the correction", "known_error": "This sort of defect wasn't checked systematically, but donors' levels deeper than 0.1 eV were 0.3 eV from measured ones on average, and anion vacancies' 0.5 eV; it binds localised holes less deeply than our study in r²SCAN, by up to 2 eV in the widest gaps; those tests had no relaxation in the hybrid."}, "notes": ["Charges from +1 to −3 were calculated, in a supercell of 80 atoms whose images lie 10.7 Å apart. There, at one mean-value k-point, away from Γ, VASP relaxed 38 defect structures with PBEsol, and then, with r²SCAN, the best at each charge that the defect held. A relaxation stops, often at its first step in the second functional, once it is predicted to gain under 4 meV more in the first or 8 meV in the second, and that gain is counted. One that runs out of steps may have up to 50 meV left. The size correction (after Kumagai and Oba) uses a static permittivity of 26 to 29 by axis.", "Only the nearest neighbours are listed, so longer bonds may be left out.", "The remaining notes are on the crystal's structure and ground state.", "The gap in r²SCAN is typically 20 to 30% too narrow, by our tests."], "caution": "Some of these results are doubtful; see the notes after them.", "structure": {"cell": {"a": 5.368, "c": 13.11}, "sites": [["La", "6a", 0, 0, 0.25], ["Al", "6b", 0, 0, 0], ["O", "18e", 0.4704, 0, 0.25]], "relaxed_in": "r²SCAN", "starting_structure": "a measured one from the Crystallography Open Database"}, "values": {"host_band_gap_eV": 5.43, "stable_charges": null, "transition_levels": [{"charges": "+1/-2", "above_valence_band_eV": null, "below_conduction_band_eV": null}, {"charges": "-2/-3", "above_valence_band_eV": 0.87, "below_conduction_band_eV": 4.57}], "capture_of_a_carrier": {"charge_before": -2, "captures": "electron", "zero_phonon_line_eV": 4.57, "relaxation_energy_eV": 1.24, "mean_phonon_energy_meV": 64, "huang_rhys_factor": 19.3, "classical_barrier_to_nonradiative_capture_eV": 2.24, "emission_peak_if_radiative_eV": 3.33, "emission_width_at_300_K_eV": 0.72}}, "ground_state": {"method": "r²SCAN", "program": "our DFT code", "energy_above_hull_meV_per_atom": 0, "magnetic_order": "none"}, "notes_on_the_results": {"notes": ["VASP then relaxed the perfect cell and six of the defect's structures in HSE06, on the same lattice. The perfect cell's atoms moved by up to 0.03 Å, which gained 0.05 eV, and the defect's structures were given the same moves beforehand. The valence-band top is the perfect cell's highest level, moved by r²SCAN's step from its k-point to the true top. The gap of 5.43 eV is HSE06's by our DFT code on r²SCAN's structure, plus the 0.12 eV by which relaxing widened it at the cell's k-point.", "With r²SCAN, VASP also ran the states that are stable or nearly so in a larger supercell, of 200 atoms whose images lie 14.2 Å apart, but not every run there finished and came to rest. So they all keep the first cell's energies.", "As the Fermi level rises through the gap, the defect's charge seems to go from +1 to −2, then −3. (+1/−2) isn't settled: at a charge of 0, its hole might trap itself in so polar a crystal, and no distortion that would trap it was calculated. The charge of +1 may not be stable at all, since the state at a charge of 0 may lie lower. (−2/−3) lies 0.87 eV above the valence-band top and 4.57 eV below the conduction-band bottom.", "Counting from the valence-band top, the study from r²SCAN's energies, in HSE06's gap of 5.31 eV on r²SCAN's structure, has (+1/−2) unsettled at 0.39 eV; (−2/−3) at 1.26 eV. That study's energy at a charge of −2 isn't plain r²SCAN's, whose self-interaction tends to spread a carrier. The trapped hole's energy is taken from its orbital, as calculated in the same structure without that carrier. Not all of that study's levels are settled.", "At a charge of −3, its 12 nearest O (at first 2.49 to 2.88 Å away) move about 0.1 Å outwards. At a charge of −2, with one unpaired electron and 70% of the atoms' spin on one O, its 12 nearest O (at first 2.49 to 2.88 Å away) move by up to 0.2 Å outwards. At a charge of +1, one O atom nearby moves 2.0 Å towards the site, and then has 2 O at 1.45 Å.", "At a charge of −1 it can rearrange, but the best such structure that was found misses being stable by 0.09 eV where it comes nearest: one O atom nearby moves 1.2 Å, and then has 1 O at 1.49 Å.", "The defect's own relaxation in HSE06 gained 0.08 eV at +1, 0.05 eV at −1, 0.37 eV at −2 and 0.02 eV at −3. With self-interaction taken out, the study in r²SCAN traps a hole 1.26 eV from the valence-band top, at a charge of −2. Methods can differ by half an eV or more on such a carrier, even on one structure.", "At a charge of −2 the defect can capture an electron from the conduction-band bottom, which frees 4.57 eV. The atoms then move, by 4.1 amu^½ Å in mass-weighted distance, and give 1.24 eV to phonons, so the emission peaks at 3.33 eV. Of that relaxation, 0.43 eV is the correction for the cell's size, mostly for the ions' polarisation beyond it. The motion and its forces are only those within the cell. By the forces that set off that motion, the phonons' mean energy is 64 meV, and so the Huang–Rhys factor is 19. That makes the band 0.66 eV wide at half its height in the cold, and 0.72 eV at 300 K. The two states' parabolas cross 2.2 eV up, which is the classical barrier to capture without light. Any error in HSE06's gap passes into these energies. Stiff modes rule the phonons' mean energy, so the Huang–Rhys factor is a lower bound. In our one test, HSE06 put the emission of C in GaN 0.6 eV too low.", "At a charge of +1 at least one starting structure didn't settle, or rearranged the whole cell, and is left out. At a charge of −1 or above, the vacancy's holes can bond the anions around it in many ways. So further starting structures brought those anions together, or moved one towards the empty site. The most promising new structures, if any, were also relaxed in r²SCAN, and count where it finds them clearly lower. A still lower one isn't ruled out. Much of the conduction-band bottom lies on La, whose 4f levels r²SCAN misplaces, so the defect's levels are less sure than usual.", "These further numbers aren't settled. A state at a charge of 0 isn't counted, since a carrier is held only weakly or loosely, and a distortion that wasn't calculated might trap it. If it is counted, then by HSE06's own states, at +1, 0, −1, −2 and −3, the metastable (0/−1) lies 0.54 eV above the valence-band top, (+1/−2) lies 0.65 eV above the valence-band top and the uncounted state at a charge of 0 misses being stable by 0.20 eV.", "HSE06 often makes so wide a gap too narrow, by a few tenths of an eV or, in the widest, by over 2 eV, so levels may lie further from one edge or both than is given, and one just inside the true gap may be missed."]}, "run_times": {"this_property": ["Our DFT code, r²SCAN single point (10 atoms, 108 k-points): 4 s on 4 vCPUs (AMD EPYC).", "Our DFT code, HSE06 single point with band energies (10 atoms, 4×4×4 k-mesh, bands at 1 k-point): 13 s on 16 vCPUs (AMD EPYC).", "Our DFT code, r²SCAN single point with band energies (10 atoms, 6×6×6 k-mesh, bands at 4 k-points): 5 s on 4 vCPUs (AMD EPYC).", "Our DFT code, r²SCAN DFPT Γ-point phonons, permittivity and Born charges with their ground state (10 atoms, 108 k-points, further k-points of its own for the field's response): 20 s on 16 vCPUs (Intel Xeon).", "pydefect, finite-size charge corrections, 59 runs: 2 to 4 s each on 4 vCPUs, summing to 2.5 min.", "Its runs, timed or not, include those on the perfect crystal, and the semilocal search for the defect's structures."]}}